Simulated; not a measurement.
{"step": "H in the O vacancy → the vacancy + H on a nearby anion, in a cell of charge +1", "site": "a vacancy of O", "place": "0.0 Å into the GaAs from interface 1, the upper (110) face of GaAs under HfO₂", "stack": "HfO₂ on GaAs(110)", "model": "The clean cell has 217 atoms and is 11.3 × 12.0 Å in the plane. It repeats 16 Å of GaAs and 11 Å of amorphous HfO₂, with no vacuum. The cell is a periodic stack of 16 Å of GaAs(110), at its own r²SCAN lattice in the plane, and 11 Å of amorphous HfO₂, of about 9.7 g/cm³. The channel's two faces have 10 As–Hf, 10 Ga–O, 2 Ga–H and 2 As–H bonds. The film has just enough oxygen to close every shell. The learned potentials NEP89 and PET-MAD melted the film and cooled it over about 160 ps, with restraints that kept the faces' chosen bonds, the layers and a small dipole, and kept it from crystallising. It was chosen from several such quenches for a clean gap and a weak field in the channel, in r²SCAN. r²SCAN made and undid 12 defects in it, to let it settle, and relaxed its atoms and its period. A real interface has many local structures, and this is only one model. Its faces' As was allowed to bond to the film's metal but not to O, which sets a large dipole. One As atom there is threefold. In HSE06 the film's bands, and probably its defects' levels with them, lie 1.1 eV lower against the channel than on a cation-terminated (001) face, and the barrier for electrons is 1.0 eV in place of 2.1.", "method": "Plane-wave PAW DFT in our DFT code, with waves that fade out about a cutoff of 510 eV and end at 561, the one k-point (¼, ¼, ¼) and 0.01 eV of Gaussian smearing. A model of springs sketched routes for this step, with its possible partners and the sides from which they meet. A learned potential followed those, and proposed 4 routes. The meta-GGA r²SCAN took a single point at each one's top, and relaxed the ends of the lowest 2, with all atoms free in a fixed lattice. It ran a climbing-image nudged elastic band of five inner images on 1 of them. The screened hybrid HSE06 then relaxed that route's ends and band again. The values in the double range-separated hybrid HISS are single points on HSE06's structures. A charge's periodic images are removed by this study's own solution of Komsa and Pasquarello's model for layered dielectrics. A band edge is the bulk's in the same functional, lined up by the potential in its layer. Every functional's start, top and end were solved with a search for lower electronic states. This is one step at one site of one model, and another mechanism can be lower. The energies have no vibrations, tunnelling or temperature.", "known_errors": "Against 10 measured activation energies of H₂'s reaction with dangling bonds and of the H's loss, with zero-point terms, HSE06 was 0.35 eV off on average (16% of their size). That missed our marks, but beat predicting no change between like cases. The others' mean misses were: HISS 0.36 eV (17%), r²SCAN 0.39 eV (18%). At the Si and Ge of a channel, its barriers counted from H₂ in the gas were on average 0.33 eV too low (21%), and its energies to free an H atom 0.48 eV too high (18%). Some of the measured barriers count from H₂ dissolved in the oxide, which could move that first error by 0.1 eV (6%) either way. Those are all in Si, SiGe, SiC or SiO₂, and no other material's, passivant's or step's energy was checked. In 162 cases drawn at random, a wider search from another seed found a top over 0.1 eV lower in r²SCAN for 11, by up to 1.05 eV (65% of its barrier). In 124 cases, VASP's r²SCAN barrier on the same structures differed by 0.01 eV on average (0.9%).", "notes": ["The two paths differ in whether Hf131–O201 changes, so some of the functionals' spread may come from that."], "conventions": "The reaction energy is the end's less the start's. Each is this route's own local minimum, with the reactants or the products side by side, and their lowest form can lie well under it. Atoms keep their numbers in the clean stack, but for added ones and the site's own H, which follow those, and z runs across the layers. Each near atom is given in one periodic image, so a bond may cross the cell's edge. An IAO charge is an atom's charge in our DFT code's intrinsic atomic orbitals. This thin cell's gap is wider than the bulk's, so it can hold a carrier on atoms that it would leave in a thick layer.", "bonds_in_HSE06": {"broken": ["Ga85–H218", "Hf131–O201", "Hf162–H218"], "formed": ["Ga85–Hf162", "O143–H218"]}, "barrier_eV": {"HSE06": 1.53, "HISS": 1.76, "r²SCAN": 1.52}, "reverse_barrier_eV": {"HSE06": 0.68, "HISS": 0.78, "r²SCAN": 0.56}, "reaction_energy_eV": {"HSE06": 0.85, "HISS": 0.98, "r²SCAN": 0.96}, "agreement_of_the_functionals": {"spread_of_the_barrier": "0.24 eV, or 16% of HSE06's barrier", "all_give_the_reaction_energy_one_sign": true}, "paths": {"HSE06": {"distance_along_it_angstrom": [0.0, 0.58, 1.28, 1.88, 2.53, 3.09, 3.75], "uncorrected_energy_eV": [0.0, 0.07, 0.57, 1.53, 1.13, 0.99, 0.86], "lengths_angstrom": {"Ga85–Hf162": [3.56, 3.57, 3.43, 3.31, 3.22, 3.1, 3.01], "Ga85–H218": [1.68, 1.65, 1.66, 1.98, 2.5, 2.88, 3.31], "Hf131–O201": [2.35, 2.36, 2.39, 2.43, 2.59, 2.76, 2.84], "O143–H218": [2.67, 2.5, 2.0, 1.29, 0.98, 0.97, 0.98], "Hf162–H218": [2.11, 2.25, 2.29, 2.21, 2.4, 2.46, 2.53]}}, "r²SCAN": {"distance_along_it_angstrom": [0.0, 0.59, 1.28, 1.91, 2.45, 3.11, 3.74], "uncorrected_energy_eV": [0.0, 0.07, 0.55, 1.52, 1.24, 1.09, 0.96], "lengths_angstrom": {"Ga85–Hf162": [3.56, 3.56, 3.43, 3.32, 3.25, 3.12, 3.01], "Ga85–H218": [1.67, 1.64, 1.64, 1.98, 2.42, 2.86, 3.29], "O143–H218": [2.66, 2.5, 2.02, 1.28, 0.99, 0.97, 0.99], "Hf162–H218": [2.1, 2.25, 2.33, 2.23, 2.38, 2.46, 2.53]}}}, "hydrogen's_vibrations_in_r²SCAN": {"moving_atoms_with_all_others_held": ["H218"], "harmonic_modes_per_cm": {"start": [521, 796, 1563], "top": ["1258i", 871, 1216], "end": [786, 1091, 3201]}, "zero_point_energy_to_add_eV": {"barrier": {"H": -0.049, "D": -0.035}, "reverse_barrier": {"H": -0.185, "D": -0.131}, "reaction_energy": {"H": 0.136, "D": 0.096}}}, "rates": {"about": "Estimates as (kT/h) exp(−barrier/kT), with any zero-point term above, and with no entropy or tunnelling. They are for atoms that already lie as at that end, so the supply of a reactant isn't in them. A barrier under 0.15 eV has none, nor has a path with no top between its ends, or an end that is held or that lies over a dip. The isotope ratio is from the harmonic partition functions of the modes above. An error of 0.1 eV is a factor of 18 at 125 °C, and of 6 at 400 °C.", "forward at 125 °C": {"log10_per_second": {"HSE06": -5.8, "HISS": -8.7, "r²SCAN": -5.7}, "spread_in_decades": 3.0, "rate_over_that_with_D_for_every_moving_H": 1.7}, "forward at 400 °C": {"log10_per_second": {"HSE06": 2.1, "HISS": 0.3, "r²SCAN": 2.1}, "spread_in_decades": 1.8, "rate_over_that_with_D_for_every_moving_H": 1.5}, "reverse at 125 °C": {"log10_per_second": {"HSE06": 6.7, "HISS": 5.4, "r²SCAN": 8.2}, "spread_in_decades": 2.8, "rate_over_that_with_D_for_every_moving_H": 5.0}, "reverse at 400 °C": {"log10_per_second": {"HSE06": 9.4, "HISS": 8.7, "r²SCAN": 10.3}, "spread_in_decades": 1.6, "rate_over_that_with_D_for_every_moving_H": 2.6}}, "electrons_in_HSE06": {"gap of GaAs, eV": 1.25, "start": {"iao_charges": {"H218": -0.2, "Ga85": 0.1, "Hf162": 1.53, "O143": -0.73}, "localised orbitals over the valence edge of GaAs": [{"eV": 1.65, "spin": "both", "filling": 0.0, "largest_shares": {"Hf162": 0.09, "H218": 0.08, "Ga85": 0.06, "Hf131": 0.06}}]}, "top": {"iao_charges": {"H218": 0.16, "Ga85": -0.23, "Hf162": 1.5, "O143": -0.75}, "localised orbitals over the valence edge of GaAs": [{"eV": 1.39, "spin": "both", "filling": 0.0, "largest_shares": {"Hf162": 0.21, "Ga85": 0.1, "Hf131": 0.06, "H218": 0.06}}]}, "end": {"iao_charges": {"H218": 0.38, "Ga85": -0.29, "Hf162": 1.49, "O143": -0.74}, "localised orbitals over the valence edge of GaAs": [{"eV": 1.47, "spin": "both", "filling": 0.0, "largest_shares": {"Hf162": 0.17, "Ga85": 0.14, "As93": 0.06, "Ga82": 0.05}}]}}, "ends_in_HSE06": {"start": [{"atom": "H218", "bonds_angstrom": {"Ga85": 1.678, "Hf162": 2.11}, "bond_angles_degrees": [139.8]}, {"atom": "Ga85", "bonds_angstrom": {"H218": 1.678, "As77": 2.401, "As92": 2.414, "As93": 2.504}, "bond_angles_degrees": [102.8, 102.9, 102.9, 105.5, 119.9, 124.3]}, {"atom": "Hf162", "bonds_angstrom": {"O143": 1.923, "O183": 2.06, "O159": 2.061, "H218": 2.11, "O99": 2.126, "As86": 3.217}}, {"atom": "O143", "bonds_angstrom": {"Hf162": 1.923, "Hf174": 1.983}, "bond_angles_degrees": [144.8]}], "end": [{"atom": "H218", "bonds_angstrom": {"O143": 0.982}}, {"atom": "Ga85", "bonds_angstrom": {"As77": 2.479, "As92": 2.531, "As93": 2.729, "Hf162": 3.009}, "bond_angles_degrees": [88.4, 91.2, 92.1, 110.7, 119.8, 148.1]}, {"atom": "Hf162", "bonds_angstrom": {"O159": 2.049, "O183": 2.057, "O99": 2.067, "O143": 2.115, "Ga85": 3.009, "As86": 3.046}}, {"atom": "O143", "bonds_angstrom": {"H218": 0.982, "Hf162": 2.115, "Hf174": 2.123}, "bond_angles_degrees": [103.1, 109.6, 141.9]}]}, "near_atoms_in_HSE06_angstrom": {"start": {"H218": [0.8, -0.06, -1.13], "O143": [0.02, 0.79, 1.28], "Ga85": [-0.25, -0.36, -2.4], "Hf162": [1.38, 1.53, 0.14], "O183": [2.61, 0.06, 0.91], "O173": [-2.56, -1.0, 0.64], "O119": [0.79, -2.35, 1.53], "Hf131": [-1.23, -2.51, 0.97], "As92": [-1.87, 1.42, -2.2], "Hf174": [-1.04, 1.07, 2.94], "O99": [0.18, 3.21, -0.35], "Hf179": [-3.3, 0.79, 0.08], "O201": [-1.19, -1.31, 3.0], "O136": [-2.88, 1.14, 2.06], "Hf160": [2.9, -1.81, 1.72], "O206": [-0.99, 3.1, 2.39], "O185": [1.95, -1.02, 3.36], "O159": [2.87, 2.63, 1.04], "Ga90": [-0.41, 3.42, -2.25], "As77": [1.23, -0.64, -4.26], "As86": [3.85, 1.37, -1.91], "Hf190": [0.43, -2.39, 3.78], "O157": [0.38, 1.56, 4.35], "Hf199": [4.36, 1.08, 1.39], "Ga75": [2.66, 1.35, -4.08]}, "top, those over 0.1 Å from the start": {"H218": [0.0, 0.0, 0.0], "O143": [-0.01, 0.71, 1.07], "Ga85": [-0.18, -0.43, -1.93], "Hf162": [1.5, 1.62, 0.06], "O206": [-0.9, 3.05, 2.33], "As77": [1.13, -0.66, -4.04]}, "end, those over 0.1 Å from the start": {"H218": [0.38, -0.27, 1.35], "O143": [0.1, 0.67, 1.34], "Ga85": [0.12, -0.26, -1.95], "Hf162": [1.49, 1.57, 0.02], "O119": [0.69, -2.13, 1.42], "Hf131": [-1.22, -2.59, 0.7], "As92": [-1.85, 1.31, -2.18], "Hf174": [-1.09, 1.08, 3.05], "O201": [-1.15, -1.14, 3.14], "O159": [2.96, 2.66, 0.93], "Ga90": [-0.46, 3.33, -2.26], "As77": [1.17, -0.69, -4.16]}}, "run_times": ["r²SCAN relaxation in our DFT code (217 atoms): 143 s on 16 vCPUs (AMD EPYC).", "r²SCAN single point with a search for lower states in our DFT code, 4 runs (217 atoms): 232 to 700 s each on 32 vCPUs (AMD EPYC, Intel Xeon).", "sketches of the reaction's routes from a model of springs: 4 s on 2 vCPUs (AMD EPYC).", "searches for saddles and their ends with a learned potential, and not DFT (217 atoms): 13 s on one shared H100.", "r²SCAN single point in our DFT code, 4 runs (217 atoms): 84 to 233 s each on 16 vCPUs (AMD EPYC, Intel Xeon).", "r²SCAN relaxation of a reaction's end in our DFT code, 4 runs (217 atoms): 143 to 479 s each on 16 vCPUs (AMD EPYC, Intel Xeon).", "r²SCAN elastic band in our DFT code (217 atoms): 511 s on 32 vCPUs (AMD EPYC).", "HSE06 relaxation in our DFT code (217 atoms): 416 s on 32 vCPUs (AMD EPYC).", "HSE06 single point with a search for lower states in our DFT code, 4 runs (217 atoms): 72 to 75 s each on one H100.", "HSE06 relaxation of a reaction's end in our DFT code, 2 runs (217 atoms): 419 to 729 s each on 32 vCPUs (AMD EPYC, Intel Xeon).", "HSE06 elastic band in our DFT code (217 atoms): 129 s on one H100.", "HISS single point with a search for lower states in our DFT code, 3 runs (217 atoms): 91 to 94 s each on one H100.", "HISS single point with a search for lower states in our DFT code (217 atoms): 97 s on one H200.", "r²SCAN displacements of hydrogen in our DFT code, 3 runs (217 atoms): 624 to 1,119 s each on 16 vCPUs (Intel Xeon)."]}